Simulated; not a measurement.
{"formula": "SrLaY2Fe", "space_group": "P4/mmm", "property": "Bader charges", "method": {"name": "r²SCAN, with Bader's analysis of the density", "program": "our DFT code", "known_error": "In our tests on over 100 crystals, our DFT code's and VASP's mean charges of an element differed by 0.01 e in the median, and by about 0.3 e at most, in perchlorates, where our DFT code's match a calculation with all the electrons."}, "notes": ["A Bader charge is not an oxidation state: in a salt it's usually smaller, and in an alloy it also counts how the atoms share the space.", "Our own script averages the atoms' charges, and gives any maximum of the density on a bond between two like atoms of a non-metal or metalloid to those atoms.", "Electrons between the atoms, as in an electride, count as an atom's unless the density has a maximum there.", "The remaining notes are on the crystal's structure and ground state.", "r²SCAN puts the magnetic metals Cr, Fe and Co too low in energy beside many of their compounds, so one that has been made can seem unstable, most of all where that element is among its competing phases.", "r²SCAN can give a metal moments that are too large, or that the real one lacks, and can choose the wrong order."], "values": {"mean_charges_e": {"Sr": 0.99, "La": 0.54, "Y": 0.59, "Fe": -2.72}, "mean_basin_volumes_Å3": {"Sr": 27.1, "La": 34.9, "Y": 33.4, "Fe": 41.9}}, "structure": {"cell": {"a": 5.577, "c": 5.488}, "sites": [["Sr", "1a", 0, 0, 0], ["La", "1c", 0.5, 0.5, 0], ["Y", "2e", 0, 0.5, 0.5], ["Fe", "1d", 0.5, 0.5, 0.5]], "relaxed_in": "r²SCAN", "starting_structure": "a calculated one from the Alexandria database"}, "ground_state": {"method": "r²SCAN", "program": "our DFT code", "energy_above_hull_meV_per_atom": 193, "magnetic_order": "antiferromagnetic"}, "run_times": {"this_property": ["Our DFT code, r²SCAN single point with Bader charges (10 atoms, 384 k-points, spin-polarised): 62 s on 16 vCPUs (Intel Xeon)."]}}